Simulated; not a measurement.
{"formula": "YbGa4", "space_group": "C2/m", "property": "orbital make-up of the electronic states", "method": {"name": "r²SCAN, with Löwdin's projections of the states", "program": "our DFT code", "known_error": "In our tests on 61 crystals, our DFT code and VASP agreed within 0.05 eV on a centre and 1 point on a share nine times in ten, but another choice of orbitals often changes a share by 10 to 60% of itself, and typically moves a centre by 0.1 eV, or by 0.3 for an early metal's d and 0.7 for a metal's p."}, "notes": ["Our DFT code projects the states on free atoms' orbitals, made orthogonal by Löwdin's method, and our own script averages over energy, so counts and shares are approximate.", "A shell's centre is the mean energy of the middle 80% of its filled states, over all its element's atoms, and its marks are the means around their 10% and 90% points. Its count includes its share of the bonds, so a formally empty shell has one too.", "Energies are from the Fermi level, and states are counted down to −12 eV, or −17 for Yb 5d, Ga 4s and Ga 4p. A shell may have gaps between its marks, so its centre is a mean and needn't be a level. Weight in a distant band can pull a mark far out, and the centre too.", "Densities of states are of both spins, and are converged to about 5%, except beside narrow peaks and in dips. Those at the Fermi level are averaged over about 0.1 eV, so beside a steep edge they take in its tail.", "The rest of the states lies in shells that aren't named, such as most elements' outer s, or in no orbital, as between the atoms. Most metals' empty p shells aren't projected on, so their neighbours' counts and shares take in part of that weight.", "The d shell of Yb is wide enough to take in part of the neighbours' states, so its weight in the filled states and at the Fermi level can be too high.", "These states are calculated without spin–orbit coupling, which would split Yb 4f.", "The remaining notes are on the crystal's structure and ground state.", "r²SCAN binds trivalent Yb too weakly, by about 0.6 eV for each Yb atom beyond its usual error, and divalent YbCl₂ by 0.4, in our tests against measurement. It also puts Yb's filled 4f levels too high, which narrows the gap of a compound of divalent Yb or closes it."], "values": {"filled_shells": {"Yb 5d": {"electrons_per_atom": 1.7, "centre_eV": -4.32, "lower_mark_eV": -9.6, "upper_mark_eV": -0.9}, "Yb 4f": {"electrons_per_atom": 13.8, "centre_eV": -0.49, "lower_mark_eV": -0.6, "upper_mark_eV": -0.4}, "Ga 4s": {"electrons_per_atom": 0.9, "centre_eV": -7.14, "lower_mark_eV": -10.9, "upper_mark_eV": -2.5}, "Ga 4p": {"electrons_per_atom": 2.1, "centre_eV": -4.06, "lower_mark_eV": -9.1, "upper_mark_eV": -1.1}}, "states_at_the_fermi_level_per_eV_per_atom": 0.24, "mean_states_per_eV_per_atom_in_ranges_from_the_fermi_level": {"−1.5 to 0 eV": 2.07, "−0.3 to 0 eV": 0.32, "0 to 0.3 eV": 0.22, "0 to 1.5 eV": 0.42}, "shares_at_the_fermi_level_percent": {"Ga 4p": 41, "Yb 4f": 24, "Ga 4s": 17, "Yb 5d": 13, "the rest": 6}, "states_at_the_fermi_level_per_eV_per_atom_of_its_element": {"Yb 5d": 0.15, "Yb 4f": 0.29, "Ga 4s": 0.05, "Ga 4p": 0.12}}, "structure": {"cell": {"a": 6.074, "b": 6.045, "c": 6.025, "beta": 119.03}, "sites": [["Yb", "2a", 0, 0, 0], ["Ga", "4h", 0, 0.2313, 0.5], ["Ga", "4i", 0.4056, 0, 0.7702]], "relaxed_in": "r²SCAN", "starting_structure": "a measured one from the Crystallography Open Database"}, "ground_state": {"method": "r²SCAN", "program": "our DFT code", "energy_above_hull_meV_per_atom": 0, "magnetic_order": "none"}, "notes_on_the_results": {"notes": ["Within 1.5 eV of the Fermi level the density of states, per eV and atom and averaged over about 0.1 eV, is highest (12.89) at −0.50 eV. It stays above half of that from −0.58 to −0.38 eV. Within 1.5 eV of the Fermi level it is lowest (0.22) at +0.05 eV.", "The remaining notes are on the crystal's structure and ground state.", "Spin–orbit coupling takes the ground state's density of states at the Fermi level from 0.24 to 0.37 per eV per atom."]}, "run_times": {"this_property": ["Our DFT code, r²SCAN single point with density of states (5 atoms, 567 k-points, 3,757-point k-mesh for the density of states): 21 s on 16 vCPUs (AMD EPYC)."]}}